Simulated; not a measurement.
{"formula": "SrCr(PO4)2", "space_group": "P-1", "property": "Bader charges", "method": {"name": "r²SCAN+U (U = 1 eV on Cr), with Bader's analysis of the density", "program": "our DFT code", "known_error": "In our tests on over 100 crystals, our DFT code's and VASP's mean charges of an element differed by 0.01 e in the median, and by about 0.3 e at most, in perchlorates, where our DFT code's match a calculation with all the electrons."}, "notes": ["Sites are numbered by element in the order of the structure's list, and are given only where an element's atoms differ by 0.05 e or more.", "A Bader charge is not an oxidation state: in a salt it's usually smaller, and in an alloy it also counts how the atoms share the space.", "Our own script averages the atoms' charges, and gives any maximum of the density on a bond between two like atoms of a non-metal or metalloid to those atoms.", "The remaining notes are on the crystal's structure and ground state.", "r²SCAN+U can choose the wrong magnetic order, or give one to a crystal that really has none."], "caution": "The crystal's structure or ground state is in some doubt; see the notes after the results.", "structure": {"cell": {"a": 5.378, "b": 6.86, "c": 9.006, "alpha": 107.98, "beta": 99.97, "gamma": 99.22}, "sites": [["Sr", "2i", 0.2164, 0.248, 0.4608], ["Cr", "2i", 0.1446, 0.8474, 0.0709], ["P", "2i", 0.1116, 0.5397, 0.2575], ["P", "2i", 0.3663, 0.0423, 0.8073], ["O", "2i", 0.0786, 0.3751, 0.0875], ["O", "2i", 0.1018, 0.5272, 0.6684], ["O", "2i", 0.086, 0.756, 0.2333], ["O", "2i", 0.1419, 0.9764, 0.8861], ["O", "2i", 0.2484, 0.0153, 0.6361], ["O", "2i", 0.3732, 0.5622, 0.3607], ["O", "2i", 0.4159, 0.0886, 0.1914], ["O", "2i", 0.4577, 0.7441, 0.0768]], "relaxed_in": "r²SCAN+U (U = 1 eV on Cr)", "starting_structure": "a calculated one from the Alexandria database"}, "values": {"mean_charges_e": {"Sr": 1.71, "Cr": 2.09, "P": 3.86, "O": -1.44}, "charges_of_unlike_sites_e": {"O1": -1.33, "O2": -1.53, "O3": -1.35, "O4": -1.47, "O5": -1.55, "O6": -1.55, "O7": -1.37, "O8": -1.37}, "mean_basin_volumes_Å3": {"Sr": 17.3, "Cr": 7.2, "P": 2.8, "O": 15.2}}, "ground_state": {"method": "r²SCAN+U", "program": "our DFT code", "energy_above_hull_meV_per_atom": 113, "magnetic_order": "ferromagnetic", "kind_of_order_is_decided_in_this_method": false}, "notes_on_the_results": {"notes": ["The remaining notes are on the crystal's structure and ground state.", "Another structure of this formula, one from OQMD in space group C2/m, lies 103 meV per atom below the crystal.", "The magnetic order is undecided, since the lowest states are too close to rank with confidence.", "The gap depends on the order: in r²SCAN+U and on the same k-points, another state, with opposed spins and no net moment, has a gap that is 0.05 eV wider.", "In our tests on oxides of tetravalent or pentavalent Cr, so narrow a gap in r²SCAN with a U was typically a quarter of HSE06's. So it may be several times too narrow, though the only one that we could set against measurement was too wide."]}, "run_times": {"this_property": ["Our DFT code, r²SCAN+U single point with Bader charges (24 atoms, 144 k-points, spin-polarised): 36 s on 16 vCPUs (AMD EPYC)."]}}